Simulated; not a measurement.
{"formula": "CuCo(PO4)2", "space_group": "P2_1/m", "property": "dielectric response", "method": {"name": "r²SCAN+U (U = 2.3 eV on Co) finite displacements for the vibrations and the Born charges, by forces and Berry phases, and HSE06 perturbation theory for the electronic permittivity, at 0 K, in its magnetic order and averaged over that order's domains", "program": "dft", "known_error": "In our tests of this method on magnetic insulators in which HSE06 gave a value, most of them with a U, the electronic permittivity was typically 5% from the measured one (12 crystals, whose mean errors reached 10%), and the static one typically 7% (15, many measured at room temperature, whose mean errors reached 21%)."}, "notes": ["Perturbation theory here doesn't take r²SCAN with spin, so the electronic permittivity is HSE06's, on the same structure.", "The indices and the reflectance, at normal incidence, hold well below the gap and above the vibrations, and the polarisability is by Clausius and Mossotti's relation. A single permittivity is a mean over directions, and the single index and the reflectance follow from the mean electronic permittivity. The principal indices are listed lowest first, and the birefringence is their spread.", "Tensors have x along a and y in the plane of a and b, and a Born tensor is that of the atom at its site's listed position, with a row for each direction of the field. An element's sites are numbered in the structure's order.", "The listed frequencies are harmonic, at Γ and transverse, with each degenerate set given once. Stability away from Γ wasn't calculated.", "The remaining notes are on the crystal's structure and ground state.", "r²SCAN binds monovalent Cu in oxides too weakly against divalent Cu and the metal, by about 0.1 eV for each Cu atom in our test against measurement. So it makes Cu₂O unstable against CuO and Cu, though the real one is stable.", "In our tests on oxides, the gap in r²SCAN with a U missed measured ones by 0.5 eV on average, and was about as often too wide as too narrow.", "r²SCAN+U can choose the wrong magnetic order, or give one to a crystal that really has none."], "caution": "Some of these results are doubtful; see the notes after them.", "values": {"static_permittivity": 9.08, "electronic_permittivity": 4.53, "ionic_permittivity": 4.55, "refractive_index": 2.13, "principal_refractive_indices": [1.708, 2.239, 2.379], "birefringence": 0.671, "reflectance_below_the_gap": 0.13, "electronic_polarisability_Å3_per_formula_unit": 18.4, "static_permittivity_tensor": [[4.97, 0, 0.6], [0, 13.2, 0], [0.6, 0, 9.09]], "electronic_permittivity_tensor": [[3.11, 0, 0.61], [0, 5.66, 0], [0.61, 0, 4.82]], "born_charges_e": [{"site": "Cu", "mean": 2.48, "tensor": [[1.34, 0, 0.08], [0, 4.01, 0], [0.22, 0, 2.1]]}, {"site": "Co", "mean": 3.8, "tensor": [[2.53, 0, -0.21], [0, 4.79, 0], [-0.84, 0, 4.08]]}, {"site": "P1", "mean": 4.32, "tensor": [[3.03, 0, -0.48], [0, 6.61, 0], [1.92, 0, 3.33]]}, {"site": "P2", "mean": 4.74, "tensor": [[3.72, 0, 1.35], [0, 4.8, 0], [-1.09, 0, 5.69]]}, {"site": "O1", "mean": -1.81, "tensor": [[-2.34, 0, 0.55], [0, -1.09, 0], [1.42, 0, -2.01]]}, {"site": "O2", "mean": -1.14, "tensor": [[-1.35, 0, -0.19], [0, -1.07, 0], [-0.81, 0, -0.99]]}, {"site": "O3", "mean": -1.94, "tensor": [[-1.1, 0, 0.2], [0, -1.17, 0], [-0.15, 0, -3.53]]}, {"site": "O4", "mean": -1.88, "tensor": [[-0.97, 0, -0.83], [0, -0.89, 0], [0.2, 0, -3.8]]}, {"site": "O5", "mean": -2.15, "tensor": [[-1.32, 0.29, -0.51], [0.31, -3.79, 1.06], [-0.37, 0.45, -1.32]]}, {"site": "O6", "mean": -2.14, "tensor": [[-1.1, -0.28, 0.28], [-0.14, -4.2, 1.04], [-0.06, 0, -1.12]]}], "infrared_active_frequencies_cm-1": [99, 128, 163, 164, 175, 222, 231, 241, 269, 275, 303, 312, 327, 349, 401, 434, 494, 499, 506, 514, 534, 560, 592, 642, 664, 882, 929, 947, 969, 983, 1055, 1118, 1164], "permittivity_that_each_adds": [0.1, 0.04, 0.0, 0.05, 0.13, 0.01, 0.14, 0.06, 0.52, 0.15, 0.23, 0.64, 0.04, 0.31, 0.05, 0.1, 0.1, 0.18, 0.08, 0.14, 0.0, 0.07, 0.05, 0.07, 0.02, 0.51, 0.26, 0.04, 0.13, 0.02, 0.22, 0.1, 0.02], "other_optical_frequencies_cm-1": [60, 92, 111, 131, 137, 164, 178, 180, 207, 218, 221, 269, 272, 292, 323, 333, 357, 370, 430, 494, 497, 511, 536, 540, 569, 589, 643, 675, 886, 933, 951, 970, 987, 1019, 1067, 1147], "highest_polar_longitudinal_frequency_cm-1": 1209}, "structure": {"cell": {"a": 4.891, "b": 5.855, "c": 10.018, "beta": 95.84}, "sites": [["Cu", "2e", 0.1442, 0.25, 0.1925], ["Co", "2e", 0.4416, 0.25, 0.7055], ["P", "2e", 0.6059, 0.25, 0.4005], ["P", "2e", 0.9538, 0.25, 0.8917], ["O", "2e", 0.2533, 0.25, 0.8732], ["O", "2e", 0.2889, 0.25, 0.3652], ["O", "2e", 0.6562, 0.25, 0.552], ["O", "2e", 0.9056, 0.25, 0.041], ["O", "4f", 0.2233, 0.5554, 0.1816], ["O", "4f", 0.2716, 0.5369, 0.6623]], "relaxed_in": "r²SCAN+U (U = 2.3 eV on Co)", "starting_structure": "a calculated one from the Alexandria database"}, "ground_state": {"method": "r²SCAN+U", "program": "dft", "energy_above_hull_meV_per_atom": 77, "magnetic_order": "antiferromagnetic", "kind_of_order_is_decided_in_this_method": false}, "notes_on_the_results": {"notes": ["Of the 4.55 that the ions add to the mean permittivity, 0.64 comes from the vibration at 312 cm⁻¹ (kinetic energy 48% Co and 40% O), 0.52 from that at 269 cm⁻¹ (73% O, 14% Cu and 11% Co) and 0.51 from that at 882 cm⁻¹ (68% O and 32% P). The lowest vibration that adds 0.1 or more is at 175 cm⁻¹ (37% O, 31% Cu and 30% Co), and adds 0.13. The polar vibrations' mean frequency, weighted by what each adds and taken over inverse squares, is 342 cm⁻¹. That leaves out those under 128 cm⁻¹, which together add only 0.10.", "The lowest optical vibration's kinetic energy is 45% O, 21% Co, 19% Cu and 16% P, and the highest one's 61% O and 38% P.", "Where the gap without exact exchange is narrow or closed, as it is here, HSE06's electronic permittivity can be far off.", "The structure's symmetry forbids piezoelectricity.", "A comparison in PBEsol, with a U of 3.32 eV on Co, on the crystal relaxed again, gave no result. In PBEsol+U the least direct gap is only 0.15 eV, under our limit of 0.3 eV, below which the response to a field may not be converged. That relaxation, and any run in PBEsol with phonons or Berry phases, count in this record's times, but not in its values."]}, "run_times": {"this_property": ["r²SCAN+U finite-difference Γ-point phonons with their ground state (48 atoms, 75 k-points, spin-polarised): 3.3 h on 16 vCPUs (AMD EPYC).", "r²SCAN+U single point with Berry-phase polarisation, 73 runs (48 atoms, 100 k-points, spin-polarised): 91 s to 6.3 min each on 16 vCPUs, summing to 3.0 h.", "HSE06 single point (48 atoms, 18 k-points, spin-polarised): 44 min on 16 vCPUs (AMD EPYC).", "HSE06 DFPT permittivity and Born charges with their ground state (48 atoms, 18 k-points, further k-points of its own for the field's response, spin-polarised): 1.8 h on 32 vCPUs (Intel Xeon).", "PBEsol+U single point, 4 runs (48 atoms, spin-polarised): from 15 s (18 k-points) to 52 s (96 k-points) on 16 vCPUs (AMD EPYC), summing to 1.9 min.", "PBEsol+U search for the lowest filling of the orbitals (48 atoms, 9 k-points, spin-polarised, light settings): 62 s on 16 vCPUs (AMD EPYC).", "PBEsol+U relaxation (48 atoms, 36 k-points, spin-polarised, 7 steps): 35 s on 16 vCPUs (AMD EPYC).", "PBEsol+U single point with band energies, 3 runs (48 atoms, 75 k-points, spin-polarised): from 42 s (bands at 15 k-points) to 2.0 min (bands at 145 k-points) on 16 vCPUs (AMD EPYC), summing to 3.7 min.", "Together these used 171 vCPU-hours."]}}